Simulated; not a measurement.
{"formula": "Be2TeSe", "space_group": "I-42d", "property": "point defect", "of": {"defect": "Te on Se's site"}, "method": {"name": "r²SCAN supercell at one k-point, searched from several starting structures in PBEsol, corrected for its size, and set against HSE06's band edges", "program": "VASP 6.6.1, with our DFT code for the band edges and the permittivity, and pydefect 0.10.1 for the correction"}, "notes": ["An electron that might trap itself beside it wasn't sought. Only the nearest neighbours are listed, so longer bonds may be left out. HSE06 often makes so wide a gap too narrow, by a few tenths of an eV or, in the widest, by over 2 eV, so levels may lie further from one edge or both than is given, and one just inside the true gap may be missed. The edges' error also passes into the formation energies of charged states, and of those with a shallow or localised carrier.", "The remaining notes are on the crystal's structure and ground state.", "The gap in r²SCAN is typically 20 to 30% too narrow, by our tests.", "With spin–orbit coupling a gap in r²SCAN is usually too narrow, so it needn't be nearer the real one than the gap without."], "structure": {"cell": {"a": 5.412, "c": 10.811}, "sites": [["Be", "8d", 0.2779, 0.25, 0.125], ["Te", "4a", 0, 0, 0], ["Se", "4b", 0, 0, 0.5]], "relaxed_in": "r²SCAN", "starting_structure": "a calculated one from the Alexandria database"}, "values": {"host_band_gap_eV": 2.95, "stable_charges": [0], "transition_levels": [], "formation_energy_with_fermi_level_at_valence_band_top_eV": {"0": 0.09}, "formation_energy_with_fermi_level_in_mid_gap_eV": 0.09, "growth_for_these_energies": {"favours_the_defect": "most", "chemical_potentials_from_elements_at_0_K_eV": {"Te": 0.0, "Se": -0.95}, "in_equilibrium_with": ["the phases into which the crystal would decompose, in its place", "solid BeSe from the Materials Project", "solid BeTe from the Materials Project"]}}, "ground_state": {"method": "r²SCAN", "program": "our DFT code", "energy_above_hull_meV_per_atom": 28, "magnetic_order": "none"}, "notes_on_the_results": {"notes": ["Charges from +2 to −2 were calculated, in a supercell of 48 atoms whose images lie 10.1 Å apart. There, at one mean-value k-point, away from Γ, VASP relaxed 13 defect structures with PBEsol, and then, with r²SCAN, the best at each charge that the defect held. A relaxation stops, often at its first step in the second functional, once it is predicted to gain under 4 meV more in the first or 8 meV in the second, and that gain is counted. One that runs out of steps may have up to 50 meV left. The size correction (after Kumagai and Oba) uses a static permittivity of 8.0.", "Aligned by the mean electrostatic potential, HSE06's valence-band top lies 0.31 eV below r²SCAN's, and its conduction-band bottom 0.03 eV above r²SCAN's, whose gap is 2.62 eV with the supercell's settings. These values leave out spin–orbit coupling, which narrows the ground state's gap by 0.19 eV. Unless it is said below, a deep level stays put while those edges move, so its depth changes by that edge's shift.", "The defect is neutral at every Fermi level, with no level in the gap.", "At a charge of 0, it has 4 Be at 2.40 Å, where Se had 4 Be at 2.26 Å.", "These energies put the crystal 28 meV per atom above its competing phases of other formulas, which is within the functional's error, so it is taken as level with them, which narrows the chemical potentials' range or fixes them."], "on_the_method": {"known_error": "This sort of defect wasn't checked systematically, but donors' levels deeper than 0.1 eV were 0.4 eV from measured ones on average, and anion vacancies' 0.6 eV; formation energies were 0.5 eV off for Schottky and Frenkel pairs, nearly all in halides, and a like calculation of neutral oxygen vacancies was 0.8 eV off."}}, "run_times": {"this_property": ["Our DFT code, r²SCAN single point (8 atoms, 75 k-points): 6 s on 4 vCPUs (Intel Xeon Platinum 8375C).", "Our DFT code, HSE06 single point with band energies (8 atoms, 75 k-points, bands at 1 k-point): 41 s on 16 vCPUs (AMD EPYC).", "Our DFT code, r²SCAN single point with band energies (8 atoms, 147 k-points, bands at 4 k-points): 9 s on 4 vCPUs (AMD EPYC).", "Our DFT code, r²SCAN DFPT Γ-point phonons, permittivity and Born charges with their ground state (8 atoms, 5×5×5 k-mesh, further k-points of its own for the field's response): 16 s on 16 vCPUs (AMD EPYC).", "pydefect, finite-size charge corrections, 11 runs: 2 to 3 s each on 4 vCPUs (AMD EPYC), summing to 23 s.", "Its runs, timed or not, include those on the perfect crystal, and any on an element, but not those behind its hull of competing phases."]}}